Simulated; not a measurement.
{"material": "amorphous Si₆₄C₂₆N₁₀ at 2.417 g/cm³", "nominal_atomic_percent": {"C": 26.0, "N": 10.0, "Si": 64.0}, "how_its_cells_were_made": "Learned potentials (NEPs) cooled 6 melts of about 100 atoms (starting temperature 3000 to 3500 K) at 7.7 to 29 K/ps, at the stated density. Of several coolings of each, the amorphous one of lowest energy was annealed by the learned potential PET-MAD. The amorphous ones were 4 from the NEP fitted to PBEsol. VASP, in r²SCAN+rVV10 without spin, then relaxed each glass's atoms at 0 K. Springs hindered gas molecules from forming while it was hot. The density is an input. So fast a quench leaves far more dangling bonds than a real film has, and the composition may really crystallise or unmix.", "cell": "Number 2 of 4. One cell's values scatter about the glass's.", "atoms_in_the_cell": {"C": 26, "N": 10, "Si": 64}, "structure": {"method": "A learned potential's quench, last relaxed in r²SCAN+rVV10 by our DFT code.", "cubic_cell_side_angstrom": 11.562, "positions_angstrom": {"C": [[1.7, 5.08, 6.78], [4.93, 9.81, 3.02], [1.81, 1.87, 5.08], [3.25, 4.87, 9.36], [3.78, 0.6, 9.22], [5.32, 9.63, 9.18], [5.73, 5.7, 8.12], [8.88, 9.57, 11.41], [6.15, 0.53, 7.41], [1.13, 1.13, 11.11], [7.44, 11.39, 2.11], [3.73, 7.81, 1.6], [4.18, 2.85, 7.07], [10.97, 0.41, 8.75], [6.5, 0.04, 10.62], [5.69, 2.93, 9.81], [11.41, 3.64, 3.46], [10.53, 2.41, 6.26], [10.6, 3.89, 8.45], [7.47, 3.24, 7.31], [7.44, 7.53, 9.75], [3.19, 7.64, 7.88], [0.65, 6.5, 9.23], [1.72, 2.38, 8.19], [9.84, 2.46, 11.21], [9.75, 5.63, 10.85]], "N": [[10.08, 8.23, 8.89], [10.58, 6.49, 6.79], [0.65, 4.02, 10.75], [5.98, 9.17, 0.37], [8.26, 10.28, 8.58], [3.54, 10.55, 0.12], [2.21, 6.08, 0.1], [4.78, 5.0, 0.35], [4.53, 7.24, 10.44], [3.09, 2.74, 11.1]], "Si": [[2.72, 3.95, 7.8], [5.56, 0.07, 5.46], [3.69, 10.34, 4.44], [6.64, 10.44, 3.55], [6.34, 1.77, 11.14], [11.16, 10.83, 3.67], [4.71, 7.84, 3.23], [4.34, 9.14, 7.64], [2.83, 6.46, 6.38], [6.44, 5.16, 0.89], [4.62, 10.98, 10.34], [6.74, 4.25, 8.85], [8.71, 8.94, 9.62], [9.14, 2.53, 1.39], [2.66, 1.65, 6.7], [1.35, 3.77, 2.42], [1.47, 2.85, 0.25], [9.36, 0.32, 2.31], [6.82, 1.71, 1.93], [1.01, 10.46, 9.11], [5.85, 8.32, 10.38], [8.97, 5.9, 6.46], [4.18, 6.4, 8.95], [5.69, 3.5, 6.02], [1.16, 5.95, 1.49], [10.87, 0.98, 10.59], [5.34, 2.09, 4.05], [9.94, 9.88, 5.79], [4.24, 3.91, 10.63], [3.85, 6.53, 0.29], [2.91, 2.38, 3.59], [6.65, 10.86, 8.81], [0.12, 2.73, 4.95], [2.01, 7.9, 2.43], [10.86, 8.15, 7.27], [10.24, 8.31, 0.57], [7.9, 5.77, 10.52], [11.44, 2.22, 7.9], [9.45, 11.35, 7.76], [8.48, 6.3, 4.13], [2.42, 1.69, 9.82], [5.21, 5.83, 6.25], [6.53, 6.31, 2.87], [7.99, 8.79, 4.7], [1.76, 10.93, 11.46], [7.24, 10.39, 0.42], [7.18, 6.9, 7.95], [4.46, 9.47, 1.22], [10.5, 3.97, 10.32], [6.17, 8.12, 6.22], [10.13, 10.84, 0.38], [0.45, 9.67, 1.67], [1.66, 5.34, 10.23], [2.95, 11.13, 7.8], [0.12, 5.41, 7.69], [2.83, 8.08, 4.65], [1.4, 8.08, 8.41], [9.87, 4.44, 2.81], [4.98, 1.77, 8.38], [9.36, 3.7, 6.99], [7.74, 1.44, 7.37], [1.81, 0.31, 3.96], [10.72, 7.11, 10.1], [10.35, 6.0, 1.1]]}}, "density": {"method": "It's an input.", "g_per_cm3": 2.42}, "pressure": {"method": "The static pressure at that density, in r²SCAN+rVV10 by our DFT code.", "known_error": "It was within 1.5 GPa of VASP's in 19 films. It depends on the quench, and isn't a prediction of a deposited film's stress.", "gpa": -5.8}, "thermal_conductivity": {"method": "Calculated by the harmonic theory of Allen and Feldman, in r²SCAN+rVV10 without spin, by our plane-wave PAW DFT code. That relaxed the cell's atoms again at its volume, to 0.003 eV/Å, and found its force constants by perturbation theory, at 500 eV and the k-point (¼, ¼, ¼). They were interpolated to 4×4×4 wavevectors. The long-ranged forces of the Born charges are left out in this cell, where the filled and empty levels at that k-point, which may be a defect's, lie within 0.5 eV, and the levels there are smeared by 0.05 eV. A mode's diffusivity sums its couplings to the others by the heat flux, and we gave that sum's delta function a Gaussian's standard deviation of 1.3 meV, which is four spacings of the lower half of the modes. The modes have Bose–Einstein statistics, and the structure is frozen at every temperature. Anharmonicity, the long free paths of sound waves, any electrons' heat and a film's interfaces are left out.", "known_error": "It failed its check, and can read far too low. For 17 films of silicon nitride, silicon and carbon at room temperature, it gave a median 0.7 of the measured value, and 0.4 to 1.0 for eight in ten. It told them apart no better than one constant does. Hydrogenated silicon came out at a third of the measured value, and a bulk diamond-like carbon at under a tenth. Three carbon films read 0.8 to 1.5 at room temperature, and 0.4 to 0.9 at 100 K.", "cautions": ["Some of these results are doubtful; see the notes after them."], "at_300_k_w_per_m_k": 0.834, "along_x_y_and_z_at_300_k_w_per_m_k": [0.918, 0.942, 0.642], "by_temperature_w_per_m_k": {"100 K": 0.411, "150 K": 0.595, "200 K": 0.712, "250 K": 0.786, "300 K": 0.834, "400 K": 0.891, "500 K": 0.92, "600 K": 0.938}, "notes_on_the_results": {"cautions": ["In this cell, halving or doubling the Gaussian changes the value at 100 K by 19%."]}}, "notes_on_the_results": {"remarks": ["2 of the 6 melts ended with crystallites or stacked layers, and are left out."]}, "run_times": ["r²SCAN+rVV10 relaxation, perturbation theory and Allen–Feldman sums in our DFT code (100 atoms): 540 s on 16 vCPUs (AMD EPYC)."]}